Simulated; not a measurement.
{"formula": "ZrCoGa", "space_group": "P-62m", "property": "relaxed structure and formation energy", "method": {"name": "r²SCAN", "program": "dft", "known_error": "On magnetic metals in our tests, it missed measured formation enthalpies by 0.08 eV per atom and volumes by 2% on average."}, "notes": ["A learned potential took the relaxation's first steps, and DFT finished it. No distortion of lower symmetry was looked for, except any that an order of spins or orbitals brings, so the crystal may be unstable against one.", "The hull is built from a list of measured and predicted phases of these elements, in the same method. Most of those were relaxed by a learned potential and then loosely by DFT, which in a few left the potential's cell as it was.", "In our tests the cohesive energies of 22 transition metals missed by 0.4 eV per atom on average, and a compound carries its elements' errors in proportion.", "The states at the Fermi level are averaged over about 0.1 eV.", "A label such as Co1 counts that element's sites, in the structure's order.", "The formation energy is relative to ω-Zr (lower in r²SCAN than its usual form), ferromagnetic fcc Co (lower in r²SCAN than its usual form) and α-Ga.", "Our list of phases has no other structure of this formula, so none was compared.", "r²SCAN puts the magnetic metals Cr, Fe and Co too low in energy beside many of their compounds, so one that has been made can seem unstable, most of all where that element is among its competing phases. In our tests, the formation energies of CoSb, Co₂P, Zr₂Co, HfCo₂, FeGe, FeSi and Cr₃Si lay about 0.1 to 0.2 eV per atom above measured ones, but those of Pt's alloys with Cr or Fe (CrPt₃, FePt, FePt₃ and Fe₃Pt) lay about as far below.", "r²SCAN can give a metal moments that are too large, or that the real one lacks, and can choose the wrong order."], "caution": "Some of these results are doubtful; see the notes after them.", "structure": {"cell": {"a": 7.005, "c": 3.278}, "sites": [["Zr", "3f", 0.4, 0, 0], ["Co", "1a", 0, 0, 0], ["Co", "2d", "1/3", "2/3", 0.5], ["Ga", "3g", 0.735, 0, 0.5]], "relaxed_in": "r²SCAN", "before_relaxation": {"source": "a calculated one from the Materials Project", "space_group": "P-62m", "cell": {"a": 6.956, "c": 3.308}, "sites": [["Zr", "3f", 0.4026, 0, 0], ["Co", "1a", 0, 0, 0], ["Co", "2d", "1/3", "2/3", 0.5], ["Ga", "3g", 0.7366, 0, 0.5]]}}, "values": {"formation_energy_eV_per_atom": -0.526, "energy_above_hull_meV_per_atom": 5, "cohesive_energy_eV_per_atom": 4.94, "band_gap_eV": 0.0, "states_at_fermi_level_per_eV_per_atom": 0.6, "unenhanced_sommerfeld_coefficient_mJ_per_K2_per_mol_of_atoms": 1.41, "density_g_per_cm3": 7.86, "volume_Å3_per_atom": 15.48, "magnetic_order": "ferrimagnetic", "kind_of_order_is_decided_in_this_method": false, "net_moment_μB_per_formula_unit": 0.28, "dimensions_of_bonding": 3, "is_polar": false, "nearest_neighbours_Å": {"Co–Ga": 2.48, "Zr–Co": 2.7}, "neighbours": {"Zr": "5 Co (4 at 2.70 and 1 at 2.80 Å), 6 Ga (2 at 2.86 and 4 at 2.96 Å) and 2 Zr at 3.28 Å", "Co1": "6 Ga at 2.48 Å and 3 Zr at 2.80 Å", "Co2": "3 Ga at 2.61 Å and 6 Zr at 2.70 Å", "Ga": "4 Co (2 at 2.48 and 2 at 2.61 Å) and 6 Zr (2 at 2.86 and 4 at 2.96 Å)"}, "shortest_distances_of_other_pairs_Å": {"Ga–Ga": 3.22, "Co–Co": 3.28}, "lowest_mixture_of_other_formulas": [{"formula": "Co2ZrGa", "space_group": "Fm-3m", "share_of_atoms": 0.667, "formation_energy_eV_per_atom": -0.434, "structure_is_from": "the Materials Project"}, {"formula": "ZrGa", "space_group": "I4_1/amd", "share_of_atoms": 0.333, "formation_energy_eV_per_atom": -0.724, "structure_is_from": "the Materials Project"}], "energy_above_that_mixture_meV_per_atom": 5}, "notes_on_the_results": {"notes": ["The relaxed crystal is itself among the listed phases, one from the Materials Project, and the Materials Project or the COD lists a sample in its space group.", "The magnetic order is undecided, since most of the net moment is that of Co spins, alone or in chains or layers, on which the other spins' couplings largely cancel, and no order was obtained that differs only in that these alternate."]}, "run_times": {"relaxation_and_ground_state": ["r²SCAN single point, 7 runs (9 atoms): from 13 s (432 k-points, light settings) to 73 s (735 k-points, spin-polarised) on 4 vCPUs (AMD EPYC), summing to 5.5 min.", "r²SCAN single point, 7 runs (spin-polarised): from 19 s (9 atoms, 720 k-points) to 6.3 min (18 atoms, 216 k-points, light settings) on 16 vCPUs (AMD EPYC), summing to 16 min.", "r²SCAN single point (18 atoms, 216 k-points, spin-polarised, light settings): 7.5 min on 32 vCPUs (Intel Xeon).", "r²SCAN relaxation, 3 runs (spin-polarised): from 54 s (9 atoms, 396 k-points, 7 steps) to 4.8 min (18 atoms, 144 k-points, 6 steps) on 16 vCPUs, summing to 6.8 min.", "r²SCAN single point with band energies (9 atoms, 720 k-points, bands at 210 k-points, spin-polarised): 35 s on 16 vCPUs (AMD EPYC).", "Together these used 11 vCPU-hours."]}}